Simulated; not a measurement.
{"formula": "Np3S5", "space_group": "Pnma", "property": "Bader charges", "method": {"name": "r²SCAN, with Bader's analysis of the density", "program": "our DFT code", "known_error": "In our tests on over 100 crystals, our DFT code's and VASP's mean charges of an element differed by 0.01 e in the median, and by about 0.3 e at most, in perchlorates, where our DFT code's match a calculation with all the electrons."}, "notes": ["Sites are numbered by element in the order of the structure's list, and are given only where an element's atoms differ by 0.05 e or more.", "A Bader charge is not an oxidation state: in a salt it's usually smaller, and in an alloy it also counts how the atoms share the space.", "Our own script averages the atoms' charges, and gives any maximum of the density on a bond between two like atoms of a non-metal or metalloid to those atoms.", "The values leave out spin–orbit coupling.", "The remaining notes are on the crystal's structure and ground state.", "A partly filled 5f shell has several states in r²SCAN, and a calculation can end in one that is up to 0.1 eV per atom above the lowest, with another gap and another ranking of the magnetic orders.", "The ground state's moments on neptunium are the spins alone, without the orbital moments that spin–orbit coupling brings. The real moments on neptunium, and their order, may be quite different, or they may vanish.", "r²SCAN puts the filled 5f levels of neptunium too high and the empty ones too low, so the real gap may be much wider than r²SCAN's.", "r²SCAN can choose the wrong magnetic order, or give one to a crystal that really has none."], "caution": "The crystal's structure or ground state is in some doubt; see the notes after the results.", "values": {"mean_charges_e": {"Np": 1.95, "S": -1.17}, "charges_of_unlike_sites_e": {"Np1": 2.02, "Np2": 1.91, "S1": -1.21, "S2": -1.2, "S3": -1.21, "S4": -1.11}, "mean_basin_volumes_Å3": {"Np": 19.7, "S": 24.1}}, "structure": {"cell": {"a": 11.858, "b": 8.094, "c": 7.486}, "sites": [["Np", "4c", 0.0052, 0.25, 0.06], ["Np", "8d", 0.1761, 0.0026, 0.522], ["S", "4c", 0.0012, 0.25, 0.4563], ["S", "4c", 0.1883, 0.25, 0.8341], ["S", "4c", 0.2877, 0.25, 0.3081], ["S", "8d", 0.0967, 0.5373, 0.1665]], "relaxed_in": "r²SCAN", "starting_structure": "a measured one from the Crystallography Open Database"}, "ground_state": {"method": "r²SCAN", "program": "our DFT code", "energy_above_hull_meV_per_atom": 0, "magnetic_order": "ferromagnetic", "kind_of_order_is_decided_in_this_method": false}, "notes_on_the_results": {"notes": ["The remaining notes are on the crystal's structure and ground state.", "The magnetic order is undecided, since the runs disagree on how the lowest states rank.", "The magnetic order is in doubt, since the runs that ranked the orders may have filled the orbitals differently."]}, "run_times": {"this_property": ["Our DFT code, r²SCAN single point with Bader charges (32 atoms, 72 k-points, spin-polarised): 41 min on 16 vCPUs (Intel Xeon)."]}}